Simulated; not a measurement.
{"material": "amorphous Hf₈₇Si₁₃ oxynitride with 7% N", "nominal_atomic_percent": {"Hf": 29.67, "N": 4.61, "O": 61.29, "Si": 4.43}, "how_its_cells_were_made": "The learned potential PET-MAD-S 1.6 cooled 6 melts of about 99 atoms (starting temperature 4100 to 4500 K) at 91 to 99 K/ps, with its pressure corrected to DFT's, to 45% of their starting temperature, and then to 300 K in a few ps. VASP, in r²SCAN+rVV10 without spin, then relaxed each glass's atoms and volume at 0 K. Springs kept the hot anions from pairing. So fast a quench leaves more disorder than a real glass has, and the composition may really crystallise or unmix.", "cell": "Number 5 of 6. One cell's values scatter about the glass's.", "atoms_in_the_cell": {"Hf": 29, "N": 4, "O": 62, "Si": 5}, "structure": {"method": "A learned potential's quench, last relaxed in r²SCAN+rVV10 by our DFT code.", "cubic_cell_side_angstrom": 10.798, "positions_angstrom": {"Hf": [[7.9, 1.58, 3.76], [8.85, 6.0, 7.73], [9.32, 10.34, 10.01], [5.98, 4.24, 3.77], [3.95, 5.67, 7.21], [7.22, 1.64, 0.73], [6.64, 8.18, 10.06], [1.18, 0.39, 0.96], [2.9, 9.23, 2.89], [2.34, 3.25, 0.71], [2.71, 4.37, 3.97], [4.51, 10.63, 0.05], [4.79, 2.36, 8.41], [4.02, 8.5, 5.67], [4.34, 1.4, 3.16], [6.48, 9.43, 3.17], [9.55, 4.78, 4.32], [6.49, 4.71, 9.82], [10.05, 10.7, 6.18], [2.75, 0.81, 6.09], [10.09, 9.38, 3.03], [9.71, 3.23, 9.47], [0.9, 7.41, 5.33], [0.92, 6.17, 2.14], [2.87, 7.83, 10.51], [0.47, 1.92, 3.81], [1.09, 6.31, 8.75], [8.16, 2.8, 6.71], [6.04, 0.32, 6.36]], "N": [[0.91, 3.12, 9.89], [7.9, 4.68, 3.1], [9.93, 9.87, 8.08], [2.35, 4.76, 1.95]], "O": [[2.66, 7.11, 6.55], [2.58, 2.26, 7.61], [8.45, 8.67, 10.48], [5.32, 7.19, 6.82], [8.3, 8.67, 3.26], [5.97, 2.78, 10.26], [4.61, 1.74, 6.36], [1.23, 6.6, 0.09], [7.31, 6.52, 9.07], [8.85, 2.47, 1.99], [9.41, 2.7, 4.74], [8.8, 4.77, 6.16], [2.61, 9.72, 0.68], [9.71, 0.43, 3.8], [3.23, 6.49, 9.09], [5.28, 4.46, 8.19], [8.04, 7.36, 6.54], [3.34, 1.49, 1.2], [10.47, 9.09, 5.1], [1.39, 8.41, 9.06], [0.73, 1.13, 5.64], [1.61, 10.26, 7.2], [1.32, 10.73, 2.91], [7.51, 0.19, 2.21], [2.24, 8.81, 4.78], [4.63, 8.78, 10.05], [4.07, 0.77, 9.24], [5.59, 6.14, 0.22], [8.83, 1.51, 10.25], [10.75, 6.79, 7.12], [10.17, 4.87, 1.85], [6.67, 1.72, 7.76], [4.3, 3.45, 3.07], [0.66, 3.97, 4.16], [4.75, 10.42, 2.13], [3.53, 10.77, 4.33], [6.5, 10.75, 10.63], [6.32, 2.42, 2.5], [6.68, 9.1, 8.13], [10.18, 5.3, 9.15], [6.09, 0.52, 4.29], [1.99, 4.7, 7.77], [4.65, 8.43, 3.77], [0.71, 0.02, 9.79], [10.19, 10.26, 1.1], [0.99, 8.23, 2.47], [2.03, 6.27, 4.04], [6.2, 8.17, 1.48], [6.83, 2.96, 5.13], [0.85, 2.22, 1.73], [6.36, 9.12, 5.54], [3.39, 3.47, 9.69], [2.55, 2.22, 4.28], [8.16, 0.7, 5.93], [3.63, 7.45, 1.58], [10.35, 6.57, 4.03], [4.23, 4.82, 5.39], [8.17, 4.13, 0.22], [9.82, 2.31, 7.73], [5.4, 5.96, 2.93], [7.98, 4.09, 8.41], [4.23, 10.11, 6.75]], "Si": [[2.06, 3.32, 8.69], [0.79, 9.82, 8.48], [5.19, 6.88, 1.66], [6.7, 8.14, 6.82], [8.74, 4.11, 1.76]]}}, "density": {"method": "The volume that VASP's r²SCAN+rVV10 gave after the learned potential's quench.", "known_error": "It was 4% from the measured density (root mean square) in 45 oxide glasses and dense films.", "g_per_cm3": 8.39}, "thermal_conductivity": {"method": "Calculated by the harmonic theory of Allen and Feldman, in r²SCAN+rVV10 without spin, by our plane-wave PAW DFT code. That relaxed the cell's atoms again at its volume, to 0.003 eV/Å, and found its force constants by perturbation theory, at 500 eV and Γ. They were interpolated to 4×4×4 wavevectors, with the long-ranged forces of the Born charges. A mode's diffusivity sums its couplings to the others by the heat flux, and we gave that sum's delta function a Gaussian's standard deviation of 1.2 meV, which is four spacings of the lower half of the modes. The modes have Bose–Einstein statistics, and the structure is frozen at every temperature. Anharmonicity, the long free paths of sound waves, any electrons' heat and a film's interfaces are left out.", "known_error": "It usually reads low, and it failed its check on films. For about 55 bulk oxide glasses at room temperature, it gave a median 0.8 of the measured value, and 0.65 to 1.1 for eight in ten. About a quarter of those were measured as diffusivities, which we multiplied by our own heat capacities. For 19 oxide and nitride films the median was 0.8 too, but that range was 0.5 to 1.6, and it predicted the changes between one laboratory's films no better than assuming none. In–Zn and In–Ga–Zn oxides read 0.45 to 0.75, and no oxide of Hf or Zr could be checked. Other temperatures are nearly unchecked, and the cold values can be much lower still, as Si₃N₄'s was at 100 K.", "at_300_k_w_per_m_k": 0.709, "along_x_y_and_z_at_300_k_w_per_m_k": [0.714, 0.687, 0.725], "by_temperature_w_per_m_k": {"100 K": 0.359, "150 K": 0.485, "200 K": 0.582, "250 K": 0.655, "300 K": 0.709, "400 K": 0.777, "500 K": 0.816, "600 K": 0.84}}, "dielectric_response": {"method": "Perturbation theory in r²SCAN+rVV10 by our DFT code, on a shifted 2×2×2 mesh, with the ions' part from the harmonic modes at Γ. One soft mode can dominate that part in a cell.", "known_error": "These weren't themselves checked against measurements. In 356 oxide cells both constants were a median 2% above those of a method in VASP, whose static constant erred by about 25% against measured oxides. That one was 1.6 to 1.8 times too high for five of nine films with much La or Zr, and only 0.4 to 0.6 of the four highest measured constants, those of Nb₂O₅, SrTa₂O₆, LaLuO₃ and a bismuth borate.", "electronic_dielectric_constant": 4.15, "static_dielectric_constant": 16.1, "mean_born_charges_e": {"Hf": 4.88, "N": -2.74, "O": -2.38, "Si": 3.44}}, "run_times": ["r²SCAN+rVV10 relaxation, perturbation theory with a field and Allen–Feldman sums in our DFT code (100 atoms): 795 s on 16 vCPUs (AMD EPYC)."]}